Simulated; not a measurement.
{"formula": "Nb6PtSb", "space_group": "Pm-3", "property": "relaxed structure and formation energy", "method": {"name": "r²SCAN", "program": "dft", "known_error": "On alloys and other crystals with few anions or none in our tests, it missed measured formation enthalpies by 0.05 eV per atom and volumes by 1.5% on average. Its competing phases and elements may have used any of our builds. Put on one zero, their energies agreed within 0.13 meV per atom in nine of ten, but about one magnetic run in fifty ended in another state."}, "notes": ["A learned potential took the relaxation's first steps, and DFT finished it. No distortion of lower symmetry was looked for, except any that an order of spins or orbitals brings, so the crystal may be unstable against one.", "The values with spin–orbit coupling rest on a further run, with no atom moved and the spins started along c. All the others leave it out.", "The hull is built from a list of measured and predicted phases of these elements, in the same method. Most of those were relaxed by a learned potential and then loosely by DFT, which in a few left the potential's cell as it was.", "In our tests the cohesive energies of 22 transition metals missed by 0.4 eV per atom on average, and a compound carries its elements' errors in proportion.", "The states at the Fermi level are averaged over about 0.1 eV.", "The formation energy is relative to bcc Nb, fcc Pt and rhombohedral Sb.", "Our list of phases has no other structure of this formula, so none was compared."], "caution": "Some of these results are doubtful; see the notes after them.", "structure": {"cell": {"a": 5.23}, "sites": [["Nb", "6f", 0.246, 0, 0.5], ["Pt", "1a", 0, 0, 0], ["Sb", "1b", 0.5, 0.5, 0.5]], "relaxed_in": "r²SCAN", "before_relaxation": {"source": "a calculated one, made by putting other elements into a structure from the Materials Project or the Crystallography Open Database and relaxing it with the learned potential PET-OMat", "space_group": "Pm-3", "cell": {"a": 5.261}, "sites": [["Nb", "6f", 0.2458, 0, 0.5], ["Pt", "1a", 0, 0, 0], ["Sb", "1b", 0.5, 0.5, 0.5]]}}, "values": {"formation_energy_eV_per_atom": -0.333, "energy_above_hull_meV_per_atom": 78, "cohesive_energy_eV_per_atom": 6.18, "band_gap_eV": 0.0, "states_at_fermi_level_per_eV_per_atom": 1.4, "unenhanced_sommerfeld_coefficient_mJ_per_K2_per_mol_of_atoms": 3.31, "density_g_per_cm3": 10.15, "volume_Å3_per_atom": 17.88, "magnetic_order": "ferromagnetic", "kind_of_order_is_decided_in_this_method": false, "net_moment_μB_per_formula_unit": 1.55, "formation_energy_with_spin_orbit_eV_per_atom": -0.338, "band_gap_with_spin_orbit_eV": 0.0, "dimensions_of_bonding": 3, "is_polar": false, "nearest_neighbours_Å": {"Nb–Nb": 2.57, "Nb–Pt": 2.91, "Nb–Sb": 2.93}, "neighbours": {"Nb": "10 Nb (1 at 2.57, 1 at 2.66 and 8 at 3.20 Å), 2 Pt at 2.91 Å and 2 Sb at 2.93 Å", "Pt": "12 Nb at 2.91 Å [icosahedron]", "Sb": "12 Nb at 2.93 Å [icosahedron]"}, "lowest_mixture_of_other_formulas": [{"formula": "Nb3Pt", "space_group": "Pm-3n", "share_of_atoms": 0.5, "formation_energy_eV_per_atom": -0.457, "structure_is_from": "the Materials Project"}, {"formula": "Nb3Sb", "space_group": "Pm-3n", "share_of_atoms": 0.5, "formation_energy_eV_per_atom": -0.364, "structure_is_from": "the Materials Project"}], "energy_above_that_mixture_meV_per_atom": 78}, "notes_on_the_results": {"notes": ["The magnetic order is undecided, since the lowest states are too close to rank with confidence. DFT often gives a metal weak moments that the real one lacks, so this one's may not be real.", "Its states at the Fermi level have no value with spin–orbit coupling, since the ground state and the further runs with it and without it don't all have the same net moment, which may or may not be the coupling's doing."]}, "run_times": {"relaxation_and_ground_state": ["The learned potential PET-MAD, first guess at the structure, which DFT may not use (8 atoms): 16 s on 4 vCPUs (AMD EPYC).", "r²SCAN single point, 9 runs (8 atoms): from 6 s (250 k-points, light settings) to 28 s (250 k-points, spin-polarised, light settings) on 4 vCPUs (AMD EPYC), summing to 2.2 min.", "r²SCAN single point (16 atoms, 5×5×5 k-mesh, spin-polarised, light settings): 9 s on 16 vCPUs (AMD EPYC).", "r²SCAN relaxation (8 atoms, 250 k-points, spin-polarised, 4 steps): 11 s on 16 vCPUs (AMD EPYC).", "r²SCAN relaxation (8 atoms, 250 k-points, 5 steps): 11 s on 4 vCPUs (AMD EPYC).", "r²SCAN single point with band energies (8 atoms, 686 k-points, bands at 100 k-points, spin-polarised): 13 s on 16 vCPUs (AMD EPYC).", "r²SCAN single point with density of states, 2 runs (8 atoms, 128 k-points, 1,024-point k-mesh for the density of states, spin-polarised): 23 s each on 4 vCPUs (AMD EPYC).", "r²SCAN+SOC single point with density of states (8 atoms, 128 k-points, 1,024-point k-mesh for the density of states): 44 s on 16 vCPUs (AMD EPYC).", "Together these used 34 vCPU-minutes."]}}